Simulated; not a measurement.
{"formula": "NbNiP2", "space_group": "Pnma", "property": "phonon-limited electrical resistivity", "method": {"name": "Harmonic phonons and their coupling to the electrons by linear response in r²SCAN, without spin–orbit coupling, and then the Boltzmann equation, whose result our own script scales to the converged plasma energy", "program": "dft", "known_error": "In our tests it gave 0.35 to 1.6 times the measured resistivities of 37 compounds, and typically 0.85 times."}, "notes": ["The mesh of phonons stands for a supercell 12 Å wide. The electrons' smearing of 0.4 eV, with which the phonons were calculated, can hide a weak charge-density wave. For the sums over the Fermi surface, the phonons and their coupling were interpolated onto a much denser mesh.", "The resistivity that is given without an axis is the inverse of the conductivity's mean over directions, the mean free path is a mean too, and the plasma energy a root mean square.", "The mean free path isn't scaled to the converged plasma energy, and its convergence with the mesh for the Fermi surface wasn't checked. With an eighth of the points on the mesh for the Fermi surface, the resistivity comes out within 1%, and the wire's differs by under 1%. The full mesh's density of states is within 3% of the converged one. The phonons' own mesh wasn't refined. At q = (0, 0, 0.5), q = (0, 0.5, 0.5), q = (0.5, 0, 0.5) and q = (0.5, 0.5, 0.5) in the reciprocal axes of the cell that is given, where a distortion would double the primitive cell, the phonons are merely interpolated, so an instability there could be missed.", "In our tests on 20 superconductors, λ in r²SCAN was typically 1.5 times the value inferred from experiment.", "The remaining notes are on the crystal's structure and ground state.", "A real form can lie above another if it is made at high pressure or temperature. DFT can also misrank two forms, as r²SCAN puts rutile above anatase, and hcp Co above bcc."], "caution": "Some of these results are doubtful; see the notes after them.", "values": {"resistivity_300K_microohm_cm": 39, "resistivity_by_axis_300K_microohm_cm": {"a": 31, "b": 40, "c": 52}, "resistivity_rise_300K_percent_per_K": 0.4, "resistivity_77K_microohm_cm": 3.9, "resistivity_of_8nm_wire_along_best_of_three_axes_300K_microohm_cm": 54, "current_weighted_mean_free_path_300K_nm": 7.5, "drude_lifetime_300K_fs": 17, "electronic_thermal_conductivity_by_wiedemann_franz_300K_W_per_m_K": 19, "plasma_energy_eV": 2.7, "plasma_energy_by_axis_eV": {"a": 3.0, "b": 2.7, "c": 2.4}, "root_mean_square_fermi_speed_1e6_m_per_s": 0.37, "states_of_both_spins_at_fermi_level_per_eV_per_atom": 0.29, "electron_phonon_coupling_lambda": 0.28, "transport_electron_phonon_coupling": 0.28, "phonon_energy_below_which_half_of_the_transport_coupling_lies_meV": 24, "phonon_energy_below_which_half_of_the_resistivity_at_77K_lies_meV": 20}, "structure": {"cell": {"a": 5.392, "b": 3.339, "c": 12.187}, "sites": [["Nb", "4c", 0.0143, 0.25, 0.1702], ["Ni", "4c", 0.0171, 0.25, 0.4147], ["P", "4c", 0.1374, 0.25, 0.6901], ["P", "4c", 0.1948, 0.25, 0.9633]], "relaxed_in": "r²SCAN", "starting_structure": "a measured one from the Crystallography Open Database"}, "ground_state": {"method": "r²SCAN", "program": "dft", "energy_above_hull_meV_per_atom": 11, "magnetic_order": "none"}, "notes_on_the_results": {"notes": ["The density of states is averaged over much less than 0.1 eV, and a mean over that range differs from it.", "In μΩ cm, the resistivity is 1207 times the transport coupling, λ_tr, over the square of the plasma energy in eV, times 0.90 for how fully 300 K excites the phonons, and times 0.98 for the rest: the current favours the states that scatter least, and the bands change within kT of the Fermi level. The rise with temperature and the value at 77 K are by Ziman's formula, which at 77 K lay 10 to 80% above the full Boltzmann equation in our tests.", "The wire is a square one along a, the best of three directions at right angles, whose walls scatter every electron diffusely. Wires in other directions may differ: in our two tests on cubic metals, they gave up to 7% more in NiAl, and about twice as much in ReO₃.", "The remaining notes are on the crystal's structure and ground state.", "The crystal lies 11 meV per atom above another structure of this formula, one built by analogy with a form of WNiP₂, in space group P6_3/mmc."]}, "run_times": {"this_property": ["r²SCAN single point (16 atoms, 48 k-points): 12 s on 4 vCPUs (Intel Xeon).", "r²SCAN single point (16 atoms, 396 k-points): 8 s on 16 vCPUs (AMD EPYC).", "r²SCAN relaxation (16 atoms, 160 k-points, 3 steps): 12 s on 16 vCPUs (AMD EPYC).", "r²SCAN DFPT electron–phonon coupling with its ground state, Boltzmann resistivity and Eliashberg equations (16 atoms, 216 k-points, 8-point q-mesh, 4,096-point fine k- and q-mesh): 79 min on 60 vCPUs (Intel Xeon).", "Together these used 79 vCPU-hours."]}}